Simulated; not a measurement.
{"step": "Si–Si + a free H atom → Si• + H–Si, or a bridge of H", "site": "a vacancy of O", "place": "1.8 Å into the amorphous SiO₂ from interface 1, amorphous InGaZnO₄ under amorphous SiO₂", "stack": "amorphous SiO₂ on amorphous InGaZnO₄ (model 2)", "series": ["the reactions of one O vacancy (at O204, a vacancy of O) in a stack of amorphous SiO₂ on amorphous InGaZnO₄ (model 2), by the reagent", "the step Si–Si + a free H atom → Si• + H–Si, or a bridge of H, at the O vacancy of amorphous SiO₂ in a stack of amorphous SiO₂ on amorphous InGaZnO₄ (model 2), by its depth at interface 1, amorphous InGaZnO₄ under amorphous SiO₂"], "model": "The clean cell has 245 atoms and is 11.0 × 11.0 Å in the plane. It repeats 14 Å of amorphous InGaZnO₄ and 13 Å of amorphous SiO₂, with no vacuum. The periodic stack has 14 Å of amorphous InGaZnO₄ and 13 Å of amorphous SiO₂, with two abrupt interfaces and no hydrogen. Both glasses were melted and quenched together, with walls to keep their cations from mixing, on the learned potential NEP89, and then annealed on the learned potential PET-MAD, while a restraint kept the layers from polarising along the normal. This one was chosen from 8 that r²SCAN relaxed, by their energies, gaps, built-in fields and odd coordinations. r²SCAN aged it by keeping whichever of 280 local disturbances lowered it, and relaxed its atoms and its period at a fixed area. It is one model of many possible local structures.", "method": "Plane-wave PAW DFT in our DFT code, with waves that fade out about a cutoff of 510 eV and end at 561, the one k-point (¼, ¼, ¼) and 0.01 eV of Gaussian smearing. A model of springs sketched routes for this step, with its possible partners and the sides from which they meet. A learned potential followed those, and proposed 4 routes. The meta-GGA r²SCAN took a single point at each one's top, and relaxed the ends of each, with all atoms free in a fixed lattice. It ran a climbing-image nudged elastic band of five inner images on 1 of them. The screened hybrid HSE06 then relaxed that route's ends and band again. The values in the double range-separated hybrid HISS and the long-range corrected hybrid LC-ωPBE are single points on HSE06's structures. The values in r²SCAN+rVV10 and the GGA RPBE are single points on r²SCAN's structures. The periodic images of each stage's fitted dipole are removed by this study's own model of layered dielectrics. Every functional's start, top and end were solved with a search for lower electronic states. This is one step at one site of one model, and another mechanism can be lower. The energies have no vibrations, tunnelling or temperature.", "known_errors": "Against 10 measured activation energies of H₂'s reaction with dangling bonds and of the H's loss, with zero-point terms, HSE06 was 0.35 eV off on average (16% of their size). That missed our marks, but beat predicting no change between like cases. The others' mean misses were: HISS 0.36 eV (17%), r²SCAN 0.39 eV (18%). At the Si and Ge of a channel, its barriers counted from H₂ in the gas were on average 0.33 eV too low (21%), and its energies to free an H atom 0.48 eV too high (18%). Some of the measured barriers count from H₂ dissolved in the oxide, which could move that first error by 0.1 eV (6%) either way. Those are all in Si, SiGe, SiC or SiO₂, and no other material's, passivant's or step's energy was checked. In 162 cases drawn at random, a wider search from another seed found a top over 0.1 eV lower in r²SCAN for 11, by up to 1.05 eV (65% of its barrier). In 124 cases, VASP's r²SCAN barrier on the same structures differed by 0.01 eV on average (0.9%). A site alone was relaxed once from the clean stack's structure, with no search for lower forms. ", "notes": ["In HSE06 and r²SCAN an atom over 5 Å away moves by over 0.4 Å between the ends, so the energies may include a change in the stack itself."], "conventions": "The reaction energy is the end's less the start's. Each is this route's own local minimum, with the reactants or the products side by side, and their lowest form can lie well under it. Atoms keep their numbers in the clean stack, but for added ones and the site's own H, which follow those, and z runs across the layers. Each near atom is given in one periodic image, so a bond may cross the cell's edge. An IAO charge is an atom's charge in our DFT code's intrinsic atomic orbitals.", "bonds_in_HSE06": {"broken": ["In34–O192", "Si157–Si164"], "formed": ["In36–O192", "Si164–H246"]}, "barrier_eV": {"HSE06": 0.06, "HISS": 0.06, "LC-ωPBE": 0.07, "r²SCAN": 0.06, "r²SCAN+rVV10": 0.06, "RPBE": 0.06}, "reverse_barrier_eV": {"HSE06": 2.52, "HISS": 2.7, "LC-ωPBE": 2.65, "r²SCAN": 2.6, "r²SCAN+rVV10": 2.62, "RPBE": 2.14}, "reaction_energy_eV": {"HSE06": -2.46, "HISS": -2.64, "LC-ωPBE": -2.58, "r²SCAN": -2.54, "r²SCAN+rVV10": -2.55, "RPBE": -2.08}, "eV over the neutral site alone and a free H atom": {"start": {"HSE06": 0.19, "HISS": 0.15, "LC-ωPBE": 0.18, "r²SCAN": 0.02, "r²SCAN+rVV10": -0.05, "RPBE": 0.38}, "top": {"HSE06": 0.25, "HISS": 0.22, "LC-ωPBE": 0.25, "r²SCAN": 0.09, "r²SCAN+rVV10": 0.01, "RPBE": 0.45}, "end": {"HSE06": -2.27, "HISS": -2.48, "LC-ωPBE": -2.4, "r²SCAN": -2.52, "r²SCAN+rVV10": -2.61, "RPBE": -1.69}}, "agreement_of_the_functionals": {"spread_of_the_barrier": "0.01 eV, or 17% of HSE06's barrier", "all_give_the_reaction_energy_one_sign": true}, "paths": {"HSE06": {"distance_along_it_angstrom": [0.0, 1.3, 2.72, 4.13, 5.7, 6.97, 8.18], "uncorrected_energy_eV": [0.0, 0.06, 0.0, -0.13, -1.89, -2.42, -2.46], "lengths_angstrom": {"In34–O192": [2.34, 2.34, 2.35, 2.35, 2.37, 2.45, 2.99], "In36–O192": [3.07, 3.07, 3.07, 3.06, 3.0, 2.89, 2.35], "Si157–Si164": [2.51, 2.52, 2.52, 2.52, 3.01, 3.42, 3.51], "Si164–H246": [5.21, 4.13, 3.18, 2.58, 1.48, 1.46, 1.46]}}, "r²SCAN": {"distance_along_it_angstrom": [0.0, 1.36, 2.88, 4.52, 5.76, 6.87, 8.04], "uncorrected_energy_eV": [0.0, 0.06, 0.0, -0.33, -2.11, -2.5, -2.54], "lengths_angstrom": {"In34–O192": [2.36, 2.35, 2.36, 2.37, 2.38, 2.48, 2.95], "In36–O192": [3.06, 3.06, 3.06, 3.03, 2.97, 2.83, 2.36], "Si157–Si164": [2.53, 2.53, 2.53, 2.59, 3.12, 3.45, 3.55], "Si164–H246": [5.29, 4.17, 3.1, 2.04, 1.48, 1.46, 1.47]}}}, "hydrogen's_vibrations_in_r²SCAN": {"moving_atoms_with_all_others_held": ["H246"], "harmonic_modes_per_cm": {"start": [150, 344, 519], "top": ["203i", 433, 518], "end": [815, 847, 2269]}, "zero_point_energy_to_add_eV": {"barrier": {"H": -0.004, "D": -0.003}, "reverse_barrier": {"H": -0.185, "D": -0.131}, "reaction_energy": {"H": 0.181, "D": 0.128}}}, "rates": {"about": "Estimates as (kT/h) exp(−barrier/kT), with any zero-point term above, and with no entropy or tunnelling. They are for atoms that already lie as at that end, so the supply of a reactant isn't in them. A barrier under 0.15 eV has none, nor has a path with no top between its ends, or an end that is held or that lies over a dip. The isotope ratio is from the harmonic partition functions of the modes above. An error of 0.1 eV is a factor of 18 at 125 °C, and of 6 at 400 °C.", "reverse at 125 °C": {"log10_per_second": {"HSE06": -16.6, "HISS": -18.9, "LC-ωPBE": -18.3, "r²SCAN": -17.7, "r²SCAN+rVV10": -17.9, "RPBE": -11.8}, "spread_in_decades": 7.1, "rate_over_that_with_D_for_every_moving_H": 4.1}, "reverse at 400 °C": {"log10_per_second": {"HSE06": -4.3, "HISS": -5.7, "LC-ωPBE": -5.3, "r²SCAN": -4.9, "r²SCAN+rVV10": -5.1, "RPBE": -1.5}, "spread_in_decades": 4.2, "rate_over_that_with_D_for_every_moving_H": 2.3}}, "electrons_in_HSE06": {"gap of amorphous InGaZnO₄, eV": 2.62, "start": {"iao_charges": {"H246": 0.01, "Si164": 1.38, "Si157": 1.34}, "hirshfeld_spins": {"H246": 0.76}, "localised orbitals over the valence edge of amorphous InGaZnO₄": [{"eV": 0.08, "spin": "down", "filling": 1.0, "largest_shares": {"Si164": 0.24, "Si157": 0.2, "O177": 0.1, "O210": 0.1}}, {"eV": 0.09, "spin": "up", "filling": 1.0, "largest_shares": {"H246": 0.31, "Si164": 0.14, "Si157": 0.12, "O177": 0.06}}]}, "top": {"iao_charges": {"H246": 0.0, "Si164": 1.38, "Si157": 1.34}, "hirshfeld_spins": {"H246": 0.75}, "localised orbitals over the valence edge of amorphous InGaZnO₄": [{"eV": 0.09, "spin": "down", "filling": 1.0, "largest_shares": {"Si164": 0.24, "Si157": 0.2, "O177": 0.1, "O210": 0.1}}, {"eV": 0.37, "spin": "up", "filling": 1.0, "largest_shares": {"H246": 0.72}}]}, "end": {"iao_charges": {"H246": -0.17, "Si164": 1.57, "Si157": 1.32}, "hirshfeld_spins": {"Si157": 0.58}, "localised orbitals over the valence edge of amorphous InGaZnO₄": [{"eV": 2.39, "spin": "up", "filling": 1.0, "largest_shares": {"Si157": 0.49, "O233": 0.11}}]}}, "ends_in_HSE06": {"start": [{"atom": "H246", "bonds_angstrom": {}}, {"atom": "Si164", "bonds_angstrom": {"O210": 1.611, "O237": 1.636, "O95": 1.648, "Si157": 2.513}, "bond_angles_degrees": [99.7, 101.4, 101.9, 103.5, 111.1, 138.3]}, {"atom": "Si157", "bonds_angstrom": {"O177": 1.629, "O186": 1.654, "O233": 1.658, "Si164": 2.513}, "bond_angles_degrees": [94.2, 103.2, 103.5, 111.5, 113.7, 128.2]}], "end": [{"atom": "H246", "bonds_angstrom": {"Si164": 1.464}}, {"atom": "Si164", "bonds_angstrom": {"H246": 1.464, "O95": 1.611, "O210": 1.616, "O237": 1.621}, "bond_angles_degrees": [108.3, 108.8, 109.4, 109.6, 109.7, 111.0]}, {"atom": "Si157", "bonds_angstrom": {"O177": 1.638, "O186": 1.646, "O233": 1.654}, "bond_angles_degrees": [107.9, 108.2, 112.5]}]}, "near_atoms_in_HSE06_angstrom": {"start": {"H246": [-0.45, -0.04, 1.18], "O200": [0.39, -2.31, -0.02], "O62": [-2.29, 0.6, -0.27], "O220": [1.52, 1.71, 0.05], "O190": [2.37, -0.55, 1.42], "Si160": [-2.22, 0.47, -1.87], "O102": [-1.63, -0.97, -2.28], "O116": [2.85, -0.26, -1.1], "Si147": [-0.13, -2.88, 1.41], "O117": [0.52, -2.0, 2.59], "O237": [-1.4, 1.67, -2.56], "O216": [0.06, 1.62, 3.06], "Si152": [1.22, 3.07, -0.8], "Si150": [-3.11, 1.11, 1.03], "O114": [-2.21, 2.12, 1.89], "Si163": [1.89, -1.16, 2.83], "O95": [0.95, 2.6, -2.35], "Si164": [-0.19, 2.25, -3.48], "Si156": [-1.58, -1.53, -3.79], "O177": [-1.2, -0.35, -4.81], "O210": [-0.56, 3.7, -4.09], "O134": [3.07, -0.92, -4.57], "Si157": [-0.4, 0.85, -5.56], "O233": [0.81, 0.27, -6.53], "In36": [2.35, -1.19, -6.41], "O186": [-1.5, 1.44, -6.65], "Si174": [-1.37, 4.72, -5.01], "O180": [3.62, 3.18, -5.28], "Zn44": [-2.6, 0.09, -7.59], "O79": [-1.47, 4.37, -6.58], "O76": [1.16, 3.02, -7.46], "Zn56": [1.0, 1.37, -8.35], "O192": [3.88, -3.85, -6.53], "In34": [-5.19, -4.69, -7.56]}, "top, those over 0.1 Å from the start": {"H246": [0.0, 0.0, 0.0], "O220": [1.63, 1.79, 0.08]}, "end, those over 0.1 Å from the start": {"H246": [0.8, 1.15, -3.39], "O200": [0.36, -2.16, 0.09], "O62": [-2.27, 0.31, -0.17], "O220": [1.6, 1.85, 0.23], "O190": [2.47, -0.43, 1.5], "Si160": [-2.22, 0.36, -1.78], "O102": [-1.58, -0.96, -2.41], "O116": [2.85, -0.13, -1.03], "Si147": [-0.17, -2.65, 1.55], "O117": [0.46, -1.68, 2.66], "O237": [-1.41, 1.68, -2.24], "Si152": [1.32, 3.32, -0.4], "Si163": [1.92, -1.0, 2.89], "O95": [0.72, 3.17, -1.88], "Si164": [-0.07, 2.25, -2.94], "Si156": [-1.59, -1.6, -3.89], "O177": [-1.01, -0.54, -4.98], "O210": [-0.5, 3.15, -4.21], "O134": [3.03, -0.88, -4.7], "Si157": [-0.34, 0.54, -6.0], "O233": [0.8, -0.14, -6.99], "In36": [2.57, -1.41, -6.57], "O186": [-1.53, 1.16, -6.95], "Si174": [-1.24, 4.36, -4.97], "Zn44": [-2.78, -0.09, -7.75], "O79": [-1.38, 4.15, -6.56], "O76": [1.27, 2.93, -7.56], "Zn56": [1.08, 1.28, -8.47], "O192": [3.58, -3.54, -6.52], "In34": [-4.98, -4.78, -7.72]}}, "other_routes_in_r²SCAN": ["Its start had the H atom bonded to the stack, and not free.", "Its start had the H atom bonded to the stack, and not free.", "Its start had the H atom bonded to the stack, and not free."], "in_a_second_code_eV": {"about": "r²SCAN single points on the same structures, over the start and uncorrected.", "VASP 6.6.1": {"top": 0.07, "end": -2.53}, "our DFT code": {"top": 0.06, "end": -2.54}}, "run_times": ["r²SCAN relaxation in our DFT code (245 atoms): 64 s on 16 vCPUs (AMD EPYC).", "r²SCAN single point with a search for lower states in our DFT code, 5 runs (244 to 245 atoms): 119 to 297 s each on 16 vCPUs (AMD EPYC).", "searches for saddles and their ends with a learned potential, and not DFT (245 atoms): 48 s on one shared H100.", "r²SCAN single point in our DFT code, 4 runs (245 atoms): 95 to 143 s each on 16 vCPUs (AMD EPYC).", "r²SCAN relaxation of a reaction's end in our DFT code, 9 runs (244 to 245 atoms): 126 to 504 s each on 16 vCPUs (AMD EPYC, Intel Xeon).", "r²SCAN elastic band in our DFT code (245 atoms): 2,039 s on 32 vCPUs (AMD EPYC).", "HSE06 relaxation in our DFT code (245 atoms): 499 s on 16 vCPUs (AMD EPYC).", "HSE06 single point with a search for lower states in our DFT code, 5 runs (244 to 245 atoms): 36 to 48 s each on one H200.", "HSE06 relaxation of a reaction's end in our DFT code, 3 runs (244 to 245 atoms): 14 to 37 s each on one H200.", "HSE06 elastic band in our DFT code (245 atoms): 258 s on one H200.", "HISS single point with a search for lower states in our DFT code, 5 runs (244 to 245 atoms): 50 to 72 s each on one H200.", "RPBE single point with a search for lower states in our DFT code, 5 runs (244 to 245 atoms): 85 to 235 s each on 16 vCPUs (AMD EPYC).", "r²SCAN+rVV10 single point with a search for lower states in our DFT code, 5 runs (244 to 245 atoms): 113 to 247 s each on 16 vCPUs (AMD EPYC).", "LC-ωPBE single point with a search for lower states in our DFT code, 4 runs (244 to 245 atoms): 64 to 78 s each on one H200.", "LC-ωPBE single point with a search for lower states in our DFT code (245 atoms): 70 s on one H100.", "r²SCAN displacements of hydrogen in our DFT code, 3 runs (245 atoms): 415 to 479 s each on 16 vCPUs (AMD EPYC)."]}